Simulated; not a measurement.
{"material": "amorphous SiO₂/largely crystalline HfO₂ with an oxide layer of 50% Dy and 50% Hg", "family": "dipole layers between amorphous silica and largely crystalline hafnia", "design": {"dopant": "Hg", "codopant": "Dy", "share": 50}, "added_cations_1e14_per_cm2": {"Dy": 3.63, "Hg": 3.63}, "method": "Learned potentials made this structure. NEP89 quenched the two films, and PET-MAD relaxed them, and then, with every mass set to 25 u, melted the middle of the stack at 5000 K, held it at 3200 K for 4.5 ps, cooled it to 1400 K in 9 ps and then to 100 K, and relaxed it. r²SCAN in our DFT code at 500 eV (PAW, Γ point, dipole correction) then relaxed it for up to 12 steps, towards 0.12 eV/Å. Atoms tagged 0 stayed where the potentials put them, and those tagged 2 moved as one body. The undoped stacks' and crystalline oxides' values were calculated beforehand in our DFT code, with the same PAW files. A threshold shift is the vacuum step of a blank, which is the same stack with a layer of HfO₂, less this stack's. The learned potential is poor for open 4f shells, so it melted Y in place of Dy, and only the DFT relaxation tells the two apart. There Dy is trivalent, with its 4f electrons held in the core, so their levels are left out of the gap.", "check_against_measurements": "This method missed its check: for six elements, differences between mean shifts were 0.32 V off, where 0.25 was allowed and predicting no change gives 0.44. That supports a large change's direction, and not its size. The other quantities are unchecked. Measured with Dy alone, in other stacks: about −0.25 V from a 1 nm cap, of which an unknown share reached the interface (Van Elshocht et al., Journal of Vacuum Science and Technology B 27, 209, 2009). No measured shift was compared for Hg.", "limits": "There is no silicon channel, gate metal or fixed charge, and the layer was put at the interface by hand. The potentials have no explicit long-range electrostatics. PET-MAD's energies favour large dipoles more than r²SCAN's do, so it probably exaggerates differences between layers. The slab's free faces can set its gap. The melt's height is fixed by an assumed volume for each oxide, which the added thickness mostly repeats.", "note": "This is one small glass. Its step scatters from glass to glass by 0.6 to 1.2 V, depending on the layer, so only the mean of many is a prediction. A state's shares are as our DFT code divides it among the atoms, and another division would give other shares.", "caution": "Some of these results are doubtful; see the notes after them.", "zero_of_the_shifts": "The blank only adds HfO₂ to HfO₂, which should shift nothing, yet its vacuum step lies 0.26 ± 0.05 V from that of the stack with no layer, for an unknown cause. So the zero of these shifts is unsure by about that much, and those from the blank were mostly more negative than the measured ones.", "r2SCAN": {"vacuum_step_hafnia_less_silica_eV": -0.3, "slab_gap_eV": 2.273, "highest_filled_state_shares": {"O": 0.95, "Si": 0.0, "Hf": 0.05, "Hg": 0.0, "Dy": 0.0}, "lowest_empty_state_shares": {"O": 0.47, "Si": 0.01, "Hf": 0.07, "Hg": 0.45, "Dy": 0.0}, "threshold_shift_V": -1.224, "largest_force_left_eV_per_angstrom": 0.681, "dopants": {"Dy": {"effective_coordination_number": 4.88, "oxygen_bond_angstrom": 2.247, "share_of_its_oxygens_on_Si": 0.61, "share_of_its_oxygens_on_Hf": 0.61}, "Hg": {"effective_coordination_number": 2.75, "oxygen_bond_angstrom": 2.145, "share_of_its_oxygens_on_Si": 0.3, "share_of_its_oxygens_on_Hf": 0.8}}, "Si_O_Si_bridges": 38, "oxygens_on_one_Si": 19, "O_O_bonds": 0}, "structure_from_the_learned_potentials": {"cell_angstrom": [10.5, 10.5, 29.0], "elements": "O Si Si O O O Si O O O O Si O Si Si O Si Si O O O Si Si O O O O O O O O O Si O O O Si Si O O O Si O O O O Si O Si O Si O O O O Si O O Si Si O O Si Si O O Si O Si O O O Hf O O Hf O O Hf O O O Hf Hf Hf O O Hf O O Hf O O Hf O O O Hf O O O O O O Hf Hf O O O O O O O O O O O Hf Hf O O O O O O Hf Hf O O Hf O O Hf Hf Hf O O O O Hf O Hf Hf Hf O Hg O O O Dy Hg O O O Dy Hg Hg O O Dy O Dy", "tags": "110111100111101011111011101101111001010000000011000001100111110010010000122122112221122122111222111111122111211212221221112122122211222221111221111111111111111111", "positions_angstrom": [[1.449, 2.583, 9.602], [1.665, 7.948, 9.251], [0.545, 3.571, 8.757], [9.253, 10.239, 13.196], [0.069, 4.723, 9.834], [7.043, 3.075, 12.246], [5.902, 3.253, 11.125], [4.433, 6.752, 5.17], [5.133, 9.379, 5.666], [8.148, 9.246, 10.268], [4.849, 5.557, 9.4], [9.908, 5.955, 10.61], [5.288, 1.336, 14.454], [8.955, 9.348, 6.807], [3.919, 0.631, 13.931], [5.259, 4.156, 5.226], [4.047, 8.249, 15.052], [6.79, 9.291, 11.178], [2.458, 7.363, 12.411], [5.303, 2.009, 10.144], [4.827, 8.823, 16.351], [8.358, 6.497, 8.06], [1.581, 8.45, 11.627], [0.195, 4.68, 16.056], [4.501, 3.855, 11.748], [4.256, 7.725, 7.608], [8.812, 6.577, 9.603], [9.547, 5.5, 12.078], [6.817, 6.023, 7.984], [3.471, 0.972, 12.443], [6.408, 7.777, 11.56], [8.017, 1.742, 14.195], [5.925, 0.738, 9.322], [9.848, 2.943, 7.783], [9.446, 10.3, 8.021], [2.269, 2.646, 17.384], [4.066, 5.213, 5.604], [10.3, 0.409, 12.158], [5.896, 3.523, 7.636], [5.955, 1.586, 5.711], [10.474, 4.151, 5.494], [6.244, 3.152, 6.091], [1.408, 8.662, 7.844], [2.59, 8.597, 5.603], [10.284, 9.016, 5.881], [8.441, 7.936, 7.381], [9.224, 4.319, 16.73], [9.908, 0.503, 10.568], [6.064, 0.06, 6.325], [7.864, 3.404, 5.904], [1.165, 8.214, 6.311], [2.559, 4.74, 5.157], [1.379, 4.453, 7.66], [7.537, 1.052, 9.264], [0.954, 9.726, 12.32], [1.242, 4.994, 6.108], [0.971, 6.608, 6.14], [2.464, 6.571, 9.139], [7.782, 0.195, 13.737], [8.79, 0.041, 9.501], [5.63, 9.922, 10.224], [6.785, 4.128, 10.021], [9.262, 3.897, 6.568], [3.867, 6.323, 8.397], [2.345, 8.995, 10.272], [5.434, 0.229, 7.824], [4.122, 8.143, 6.009], [0.523, 7.464, 10.529], [6.134, 4.733, 8.698], [9.126, 5.378, 7.21], [7.634, 10.082, 6.168], [3.843, 5.244, 7.203], [0.556, 1.943, 18.136], [5.48, 7.647, 22.027], [5.479, 10.37, 21.833], [1.789, 2.895, 15.432], [8.98, 7.647, 22.025], [7.232, 5.161, 23.788], [1.563, 6.298, 16.296], [6.005, 6.397, 18.102], [8.982, 10.37, 21.834], [0.229, 2.72, 23.838], [8.98, 3.868, 23.415], [8.051, 7.288, 18.616], [5.473, 2.248, 19.066], [3.729, 5.161, 23.788], [8.978, 2.396, 22.025], [6.49, 2.673, 15.276], [3.729, 7.969, 23.84], [7.23, 2.719, 23.843], [8.618, 10.431, 19.606], [8.242, 4.052, 15.448], [4.743, 6.967, 14.35], [8.981, 9.117, 23.417], [0.231, 7.969, 23.84], [0.231, 10.412, 23.79], [7.055, 1.136, 20.156], [2.17, 5.02, 19.714], [5.998, 2.569, 17.145], [2.539, 7.784, 15.428], [7.321, 6.288, 20.245], [5.253, 0.254, 18.102], [7.74, 7.948, 16.812], [0.229, 5.162, 23.788], [1.981, 3.867, 23.415], [6.684, 9.581, 16.908], [0.725, 3.675, 19.445], [6.789, 8.961, 19.187], [7.23, 10.41, 23.79], [4.072, 1.092, 20.159], [8.304, 0.203, 17.652], [8.982, 5.121, 21.831], [9.56, 8.6, 19.308], [1.981, 10.37, 21.833], [5.481, 5.121, 21.832], [5.481, 2.396, 22.028], [6.761, 3.714, 19.619], [5.481, 3.868, 23.415], [7.23, 6.532, 22.314], [5.548, 4.312, 14.684], [2.171, 3.559, 13.467], [0.392, 7.872, 17.07], [1.981, 2.395, 22.025], [7.343, 9.937, 15.068], [3.73, 2.72, 23.841], [3.73, 1.281, 22.316], [5.485, 5.335, 19.727], [7.231, 7.969, 23.842], [1.979, 5.121, 21.832], [1.98, 9.117, 23.416], [0.652, 6.534, 20.122], [3.77, 6.288, 20.274], [0.229, 6.531, 22.314], [5.481, 9.117, 23.417], [0.229, 1.281, 22.315], [1.98, 7.647, 22.024], [3.73, 10.411, 23.791], [1.136, 10.364, 18.141], [2.778, 4.857, 15.597], [1.176, 8.176, 18.932], [3.133, 8.863, 19.332], [7.229, 1.281, 22.316], [3.73, 6.532, 22.314], [4.829, 9.741, 19.82], [6.857, 10.315, 12.45], [4.46, 7.709, 11.934], [4.102, 3.86, 19.318], [10.097, 1.269, 19.897], [4.001, 9.489, 13.984], [8.961, 3.511, 13.078], [10.085, 9.905, 16.366], [8.835, 5.461, 17.884], [0.259, 1.707, 16.043], [2.817, 1.146, 15.054], [2.473, 2.554, 11.544], [5.744, 5.618, 16.28], [3.13, 0.127, 17.193], [9.296, 3.042, 17.756], [0.145, 1.939, 12.534], [3.806, 5.035, 13.621], [2.178, 6.327, 18.131], [8.944, 3.998, 19.802]]}, "structure_after_r2SCAN": {"cell_angstrom": [10.5, 10.5, 29.0], "elements": "O Si Si O O O Si O O O O Si O Si Si O Si Si O O O Si Si O O O O O O O O O Si O O O Si Si O O O Si O O O O Si O Si O Si O O O O Si O O Si Si O O Si Si O O Si O Si O O O Hf O O Hf O O Hf O O O Hf Hf Hf O O Hf O O Hf O O Hf O O O Hf O O O O O O Hf Hf O O O O O O O O O O O Hf Hf O O O O O O Hf Hf O O Hf O O Hf Hf Hf O O O O Hf O Hf Hf Hf O Hg O O O Dy Hg O O O Dy Hg Hg O O Dy O Dy", "tags": "110111100111101011111011101101111001010000000011000001100111110010010000122122112221122122111222111111122111211212221221112122122211222221111221111111111111111111", "positions_angstrom": [[1.393, 2.497, 9.538], [1.651, 7.928, 9.242], [0.545, 3.571, 8.757], [9.308, 9.984, 13.293], [0.129, 4.698, 9.859], [6.973, 3.071, 12.289], [5.853, 3.194, 11.134], [4.433, 6.752, 5.17], [5.133, 9.379, 5.666], [8.128, 9.042, 10.023], [4.854, 5.574, 9.401], [9.92, 5.911, 10.623], [5.276, 1.132, 13.94], [8.955, 9.348, 6.807], [3.813, 0.503, 13.702], [5.259, 4.156, 5.226], [3.933, 8.048, 14.742], [6.823, 9.076, 10.992], [2.526, 7.133, 12.242], [5.321, 1.911, 10.177], [4.62, 8.631, 16.102], [8.358, 6.497, 8.06], [1.634, 8.313, 11.624], [0.063, 4.453, 15.681], [4.413, 3.776, 11.685], [4.256, 7.725, 7.608], [8.829, 6.496, 9.594], [9.558, 5.434, 12.08], [6.817, 6.023, 7.984], [3.211, 0.829, 12.265], [6.463, 7.56, 11.349], [7.994, 1.508, 14.026], [5.933, 0.657, 9.346], [9.848, 2.943, 7.783], [9.446, 10.3, 8.021], [1.94, 2.93, 17.431], [4.066, 5.213, 5.604], [10.322, 0.192, 12.23], [5.896, 3.523, 7.636], [5.955, 1.586, 5.711], [10.474, 4.151, 5.494], [6.244, 3.152, 6.091], [1.408, 8.662, 7.844], [2.59, 8.597, 5.603], [10.284, 9.016, 5.881], [8.441, 7.936, 7.381], [9.134, 4.057, 16.44], [9.901, 0.223, 10.639], [6.064, 0.06, 6.325], [7.864, 3.404, 5.904], [1.165, 8.214, 6.311], [2.559, 4.74, 5.157], [1.379, 4.453, 7.66], [7.553, 0.96, 9.354], [0.985, 9.514, 12.409], [1.242, 4.994, 6.108], [0.971, 6.608, 6.14], [2.448, 6.55, 9.106], [7.774, -0.04, 13.605], [8.801, -0.077, 9.506], [5.618, 9.777, 10.146], [6.731, 4.084, 10.028], [9.262, 3.897, 6.568], [3.867, 6.323, 8.397], [2.353, 8.936, 10.282], [5.434, 0.229, 7.824], [4.122, 8.143, 6.009], [0.518, 7.407, 10.514], [6.134, 4.733, 8.698], [9.126, 5.378, 7.21], [7.634, 10.082, 6.168], [3.843, 5.244, 7.203], [0.443, 1.702, 18.019], [5.354, 7.122, 21.757], [5.353, 9.846, 21.563], [1.809, 2.761, 15.348], [8.854, 7.122, 21.755], [7.106, 4.636, 23.518], [1.401, 6.05, 16.059], [5.805, 6.091, 17.945], [8.856, 9.845, 21.564], [0.103, 2.195, 23.568], [8.854, 3.343, 23.145], [7.878, 6.955, 18.385], [5.428, 1.746, 18.765], [3.603, 4.637, 23.518], [8.852, 1.872, 21.755], [6.363, 2.433, 14.94], [3.603, 7.445, 23.57], [7.103, 2.194, 23.573], [8.558, 9.98, 19.395], [8.128, 3.816, 15.173], [4.788, 6.857, 14.085], [8.855, 8.592, 23.147], [0.104, 7.444, 23.57], [0.105, 9.887, 23.52], [6.963, 0.668, 19.9], [2.094, 4.358, 19.299], [5.91, 2.085, 16.788], [2.464, 7.421, 15.064], [7.261, 5.764, 19.956], [5.241, -0.2, 17.912], [7.525, 7.588, 16.571], [0.103, 4.637, 23.518], [1.854, 3.342, 23.145], [6.66, 9.319, 16.681], [0.455, 3.227, 19.466], [6.739, 8.547, 19.032], [7.104, 9.885, 23.52], [3.989, 0.619, 19.89], [8.324, -0.228, 17.406], [8.856, 4.596, 21.561], [9.484, 8.149, 19.071], [1.855, 9.845, 21.563], [5.354, 4.596, 21.562], [5.354, 1.871, 21.758], [6.678, 3.267, 19.258], [5.354, 3.343, 23.145], [7.103, 6.007, 22.044], [5.354, 4.1, 14.519], [1.986, 3.509, 13.386], [0.476, 7.696, 16.911], [1.854, 1.871, 21.755], [7.111, 9.708, 14.821], [3.604, 2.195, 23.571], [3.604, 0.756, 22.046], [5.364, 4.836, 19.476], [7.104, 7.444, 23.572], [1.853, 4.596, 21.562], [1.854, 8.592, 23.146], [0.43, 5.982, 19.876], [3.59, 5.694, 19.986], [0.103, 6.006, 22.044], [5.355, 8.593, 23.147], [0.102, 0.756, 22.045], [1.854, 7.123, 21.754], [3.604, 9.886, 23.521], [1.26, 10.281, 17.953], [2.778, 4.687, 15.508], [1.096, 7.606, 18.883], [3.044, 8.35, 19.164], [7.103, 0.757, 22.046], [3.603, 6.007, 22.044], [4.752, 9.282, 19.594], [7.04, 10.11, 12.212], [4.52, 7.459, 11.707], [4.04, 3.333, 19.025], [10.078, 0.732, 19.666], [3.806, 9.352, 13.762], [8.975, 3.394, 13.058], [10.29, 9.705, 16.14], [8.74, 5.203, 17.556], [0.359, 1.448, 15.895], [2.937, 1.16, 14.931], [2.363, 2.527, 11.48], [5.578, 5.305, 16.142], [2.982, -0.747, 16.926], [9.234, 2.784, 17.455], [0.082, 1.754, 12.531], [3.664, 4.985, 13.501], [1.957, 5.894, 17.91], [8.797, 3.831, 19.495]]}, "notes_on_the_results": {"known_limit": "Where our DFT code holds a lanthanide's 4f shell in the core, it uses pslibrary's PAW files with an added f projector. That projector was set by agreement with VASP, so a repeat in VASP isn't wholly independent. "}, "run_times": ["melt and quench of 2 cells with the learned potential PET-MAD, 64 runs (162 atoms): 2,277 to 5,205 s each on 4 vCPUs (AMD EPYC, Intel Xeon).", "r²SCAN relaxation in our DFT code, 122 runs (162 atoms): 187 to 1,549 s each on 16 vCPUs (AMD EPYC, Intel Xeon).", "HSE06 single point in our DFT code, 3 runs (162 atoms): 560 to 1,473 s each on 16 vCPUs (AMD EPYC, Intel Xeon)."]}